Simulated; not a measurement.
{"material": "amorphous SiO₂/largely crystalline HfO₂ with an oxide layer of 75% Dy and 25% Ba", "family": "dipole layers between amorphous silica and largely crystalline hafnia", "design": {"dopant": "Dy", "codopant": "Ba", "share": 25}, "added_cations_1e14_per_cm2": {"Ba": 1.81, "Dy": 5.44}, "method": "Learned potentials made this structure. NEP89 quenched the two films, and PET-MAD relaxed them, and then, with every mass set to 25 u, melted the middle of the stack at 5000 K, held it at 3200 K for 4.5 ps, cooled it to 1400 K in 9 ps and then to 100 K, and relaxed it. r²SCAN in our DFT code at 500 eV (PAW, Γ point, dipole correction) then relaxed it for up to 12 steps, towards 0.12 eV/Å. Atoms tagged 0 stayed where the potentials put them, and those tagged 2 moved as one body. The undoped stacks' and crystalline oxides' values were calculated beforehand in our DFT code, with the same PAW files. A threshold shift is the vacuum step of a blank, which is the same stack with a layer of HfO₂, less this stack's. The learned potential is poor for open 4f shells, so it melted Y in place of Dy, and only the DFT relaxation tells the two apart. There Dy is trivalent, with its 4f electrons held in the core, so their levels are left out of the gap.", "check_against_measurements": "This method missed its check: for six elements, differences between mean shifts were 0.32 V off, where 0.25 was allowed and predicting no change gives 0.44. That supports a large change's direction, and not its size. The other quantities are unchecked. No measured shift was compared for Ba. Measured with Dy alone, in other stacks: about −0.25 V from a 1 nm cap, of which an unknown share reached the interface (Van Elshocht et al., Journal of Vacuum Science and Technology B 27, 209, 2009).", "limits": "There is no silicon channel, gate metal or fixed charge, and the layer was put at the interface by hand. The potentials have no explicit long-range electrostatics. PET-MAD's energies favour large dipoles more than r²SCAN's do, so it probably exaggerates differences between layers. The slab's free faces can set its gap. The melt's height is fixed by an assumed volume for each oxide, which the added thickness mostly repeats.", "note": "This is one small glass. Its step scatters from glass to glass by 0.6 to 1.2 V, depending on the layer, so only the mean of many is a prediction. A state's shares are as our DFT code divides it among the atoms, and another division would give other shares.", "caution": "Some of these results are doubtful; see the notes after them.", "zero_of_the_shifts": "The blank only adds HfO₂ to HfO₂, which should shift nothing, yet its vacuum step lies 0.26 ± 0.05 V from that of the stack with no layer, for an unknown cause. So the zero of these shifts is unsure by about that much, and those from the blank were mostly more negative than the measured ones.", "threshold_shift_of_all_cells_V": {"mean": -0.667, "standard_error": 0.075, "cells": 128, "mean_from_the_stack_with_no_layer": -0.402}, "r2SCAN": {"vacuum_step_hafnia_less_silica_eV": -0.525, "slab_gap_eV": 3.67, "highest_filled_state_shares": {"O": 0.95, "Si": 0.0, "Hf": 0.02, "Dy": 0.02, "Ba": 0.02}, "lowest_empty_state_shares": {"O": 0.4, "Si": 0.0, "Hf": 0.6, "Dy": 0.0, "Ba": 0.0}, "threshold_shift_V": -1.119, "largest_force_left_eV_per_angstrom": 0.092, "dopants": {"Ba": {"effective_coordination_number": 5.24, "oxygen_bond_angstrom": 2.689, "share_of_its_oxygens_on_Si": 0.67, "share_of_its_oxygens_on_Hf": 0.25}, "Dy": {"effective_coordination_number": 4.93, "oxygen_bond_angstrom": 2.231, "share_of_its_oxygens_on_Si": 0.5, "share_of_its_oxygens_on_Hf": 0.41}}, "Si_O_Si_bridges": 42, "oxygens_on_one_Si": 12, "O_O_bonds": 0}, "structure_from_the_learned_potentials": {"cell_angstrom": [10.5, 10.5, 29.0], "elements": "O O O O O O Si Si Si O O O Si O Si Si Si Si O O O O O Si O O O Si O O Si O O O Si O O O Si O O Si O O O O O Si Si O Si O O O O O Si O O Si O Si O Si Si Si O O Si O O O O Hf Hf O Hf Hf O O Hf O O O Hf O O O O O O O Hf O Hf O O O O O Hf Hf O O O Hf Hf Hf O Hf O Hf O O O Hf O Hf O O O O O Hf O O O O O Hf O O Hf O Hf O O O Hf O O Hf Hf O Dy Dy O O Dy O O Ba O O Dy O Dy O O Dy O O Ba", "tags": "1100110000001101000110000111010110110110110000010000101110000101010101111222211212222121212221212122212221121111211212122121111222121111111122121111111111111111111", "positions_angstrom": [[8.935, 7.412, 12.244], [3.261, 5.402, 10.742], [2.245, 6.961, 5.859], [9.739, 0.756, 5.072], [2.214, 9.401, 12.102], [7.931, 10.327, 12.062], [4.377, 3.445, 6.64], [8.325, 4.834, 6.42], [2.793, 5.748, 6.787], [3.972, 4.904, 6.008], [1.731, 2.239, 8.71], [9.006, 8.667, 5.4], [4.622, 0.098, 14.338], [5.854, 10.239, 10.467], [6.05, 4.673, 8.648], [6.464, 0.371, 11.858], [5.438, 9.182, 6.476], [8.047, 7.608, 6.197], [8.058, 1.578, 6.843], [2.071, 1.366, 11.167], [3.318, 7.89, 10.258], [2.16, 9.079, 7.609], [0.265, 2.458, 6.649], [9.608, 6.411, 8.431], [4.755, 3.789, 8.2], [6.54, 3.844, 9.967], [10.275, 5.227, 12.677], [10.427, 2.46, 16.683], [3.973, 8.956, 5.801], [0.985, 7.179, 11.408], [6.451, 1.424, 6.721], [6.266, 1.978, 11.792], [2.439, 3.995, 13.008], [10.213, 9.863, 7.279], [10.001, 6.444, 11.582], [5.035, 4.254, 12.193], [1.187, 9.284, 5.202], [5.454, 6.089, 9.367], [2.117, 0.466, 12.535], [9.506, 5.06, 7.533], [9.528, 6.028, 10.014], [3.526, 4.996, 12.353], [5.422, 9.258, 8.119], [1.712, 4.614, 7.259], [3.032, 2.526, 6.526], [6.487, 8.022, 6.07], [5.645, 2.652, 6.008], [3.832, 6.449, 9.636], [9.346, 2.083, 5.983], [3.34, 6.514, 8.1], [2.411, 8.58, 6.073], [6.914, 4.845, 7.267], [5.539, 10.187, 13.021], [8.411, 7.38, 7.806], [0.919, 9.285, 9.801], [0.877, 2.945, 15.469], [2.873, 1.733, 9.82], [0.404, 7.352, 8.202], [8.251, 6.157, 5.483], [1.647, 2.975, 7.281], [6.047, 0.08, 5.917], [1.861, 8.423, 10.861], [5.942, 1.275, 8.254], [5.477, 3.178, 11.06], [10.173, 9.781, 5.658], [5.188, 0.061, 9.043], [8.738, 3.546, 5.499], [3.619, 0.435, 9.186], [0.667, 8.96, 8.223], [3.835, 6.264, 13.317], [0.713, 0.852, 13.209], [3.305, 0.842, 13.584], [5.547, 6.959, 19.923], [2.044, 4.484, 22.396], [9.041, 4.478, 22.402], [0.292, 0.343, 22.104], [0.298, 7.068, 23.497], [7.308, 7.985, 19.685], [1.968, 6.136, 16.113], [7.295, 5.593, 22.117], [8.925, 0.239, 18.455], [7.295, 0.344, 22.111], [5.547, 5.924, 23.928], [0.277, 3.064, 21.913], [3.794, 1.815, 23.497], [5.169, 5.255, 16.328], [2.042, 0.675, 23.914], [9.266, 6.23, 16.311], [5.541, 3.112, 23.881], [2.073, 9.501, 20.293], [2.052, 8.368, 23.86], [3.811, 8.317, 21.908], [0.289, 1.816, 23.496], [9.159, 1.747, 19.705], [3.802, 7.07, 23.496], [0.384, 4.824, 18.432], [9.048, 8.365, 23.874], [9.851, 8.443, 14.857], [2.048, 5.928, 23.92], [2.036, 3.114, 23.863], [5.548, 9.729, 22.392], [0.25, 8.298, 19.837], [9.044, 0.67, 23.922], [3.797, 0.344, 22.102], [5.552, 8.366, 23.872], [7.301, 2.883, 19.76], [5.476, 0.313, 18.658], [5.547, 4.479, 22.404], [5.321, 1.314, 15.192], [3.78, 2.962, 19.817], [2.086, 4.255, 20.305], [5.494, 5.49, 18.262], [5.539, 0.669, 23.919], [9.2, 3.476, 16.96], [1.867, 7.114, 19.459], [7.292, 1.816, 23.504], [8.967, 9.47, 20.234], [9.043, 9.729, 22.395], [7.145, 1.433, 18.07], [9.05, 5.922, 23.926], [3.802, 3.065, 21.915], [2.037, 1.723, 20.173], [3.799, 5.592, 22.112], [2.12, 0.4, 18.74], [9.611, 1.022, 16.665], [5.485, 4.214, 20.197], [7.139, 4.196, 18.265], [9.035, 3.113, 23.879], [7.29, 3.062, 21.919], [2.046, 9.734, 22.388], [3.924, 6.931, 17.991], [0.294, 5.59, 22.111], [3.82, 8.097, 19.704], [7.304, 9.397, 18.178], [0.365, 3.201, 19.785], [9.007, 4.213, 20.204], [0.323, 9.775, 18.401], [7.737, 10.197, 15.306], [2.193, 5.688, 18.027], [5.59, 9.473, 20.199], [0.292, 8.315, 21.911], [7.3, 7.07, 23.503], [8.886, 5.312, 18.01], [7.301, 8.314, 21.913], [0.25, 3.068, 13.375], [0.186, 6.559, 14.751], [3.817, 1.558, 18.228], [7.18, 6.745, 17.974], [4.345, 7.085, 15.331], [3.629, 4.272, 18.233], [0.918, 2.151, 17.994], [3.587, 3.286, 15.44], [8.916, 2.084, 14.074], [3.753, 9.607, 18.369], [9.285, 10.289, 13.745], [6.392, 7.408, 14.731], [7.528, 1.758, 15.688], [9.242, 7.022, 19.397], [4.104, 2.654, 10.358], [7.867, 8.107, 16.014], [5.564, 1.692, 20.079], [4.172, 9.302, 15.148], [6.453, 7.531, 12.234]]}, "structure_after_r2SCAN": {"cell_angstrom": [10.5, 10.5, 29.0], "elements": "O O O O O O Si Si Si O O O Si O Si Si Si Si O O O O O Si O O O Si O O Si O O O Si O O O Si O O Si O O O O O Si Si O Si O O O O O Si O O Si O Si O Si Si Si O O Si O O O O Hf Hf O Hf Hf O O Hf O O O Hf O O O O O O O Hf O Hf O O O O O Hf Hf O O O Hf Hf Hf O Hf O Hf O O O Hf O Hf O O O O O Hf O O O O O Hf O O Hf O Hf O O O Hf O O Hf Hf O Dy Dy O O Dy O O Ba O O Dy O Dy O O Dy O O Ba", "tags": "1100110000001101000110000111010110110110110000010000101110000101010101111222211212222121212221212122212221121111211212122121111222121111111122121111111111111111111", "positions_angstrom": [[9.141, 7.452, 12.318], [3.248, 5.31, 10.519], [2.245, 6.961, 5.859], [9.739, 0.756, 5.072], [2.277, 9.412, 12.054], [7.933, 10.237, 11.91], [4.377, 3.445, 6.64], [8.325, 4.834, 6.42], [2.793, 5.748, 6.787], [3.972, 4.904, 6.008], [1.731, 2.239, 8.71], [9.006, 8.667, 5.4], [4.597, 0.136, 14.251], [5.79, 10.262, 10.455], [6.05, 4.673, 8.648], [6.494, 0.376, 11.807], [5.438, 9.182, 6.476], [8.047, 7.608, 6.197], [8.058, 1.578, 6.843], [2.03, 1.366, 11.105], [3.398, 7.903, 10.231], [2.16, 9.079, 7.609], [0.265, 2.458, 6.649], [9.608, 6.411, 8.431], [4.755, 3.789, 8.2], [6.566, 3.828, 9.935], [10.306, 5.205, 12.443], [10.3, 2.662, 16.114], [3.973, 8.956, 5.801], [1.061, 7.16, 11.262], [6.451, 1.424, 6.721], [6.334, 1.994, 11.776], [2.433, 3.95, 12.713], [10.213, 9.863, 7.279], [10.073, 6.476, 11.476], [5.027, 4.261, 12.1], [1.187, 9.284, 5.202], [5.499, 6.109, 9.337], [2.146, 0.48, 12.482], [9.506, 5.06, 7.533], [9.444, 6.08, 9.993], [3.498, 4.988, 12.135], [5.422, 9.258, 8.119], [1.712, 4.614, 7.259], [3.032, 2.526, 6.526], [6.487, 8.022, 6.07], [5.645, 2.652, 6.008], [3.875, 6.464, 9.593], [9.346, 2.083, 5.983], [3.34, 6.514, 8.1], [2.411, 8.58, 6.073], [6.914, 4.845, 7.267], [5.575, 10.258, 12.988], [8.411, 7.38, 7.806], [0.951, 9.306, 9.787], [0.766, 3.242, 14.975], [2.881, 1.714, 9.788], [0.404, 7.352, 8.202], [8.251, 6.157, 5.483], [1.647, 2.975, 7.281], [6.047, 0.08, 5.917], [1.937, 8.438, 10.809], [5.942, 1.275, 8.254], [5.506, 3.153, 11.024], [10.173, 9.781, 5.658], [5.162, 0.068, 9.023], [8.738, 3.546, 5.499], [3.584, 0.415, 9.115], [0.667, 8.96, 8.223], [3.718, 6.346, 12.954], [0.776, 0.852, 13.19], [3.371, 0.944, 13.433], [5.366, 7.178, 19.377], [1.863, 4.717, 21.747], [8.86, 4.711, 21.753], [0.112, 0.576, 21.456], [0.117, 7.3, 22.849], [7.111, 8.209, 19.102], [1.812, 6.312, 15.648], [7.114, 5.826, 21.469], [8.765, 0.396, 17.791], [7.114, 0.577, 21.462], [5.366, 6.157, 23.28], [0.096, 3.297, 21.265], [3.613, 2.047, 22.848], [5.062, 5.344, 15.819], [1.862, 0.908, 23.266], [8.963, 6.286, 15.719], [5.36, 3.345, 23.233], [1.892, 9.72, 19.668], [1.872, 8.6, 23.212], [3.63, 8.55, 21.26], [0.108, 2.049, 22.848], [9.032, 1.923, 19.053], [3.621, 7.302, 22.848], [0.182, 5.008, 17.821], [8.867, 8.598, 23.226], [9.768, 8.65, 14.78], [1.867, 6.161, 23.272], [1.855, 3.347, 23.215], [5.367, 9.962, 21.744], [0.078, 8.504, 19.201], [8.863, 0.902, 23.273], [3.616, 0.577, 21.454], [5.371, 8.599, 23.223], [7.15, 3.019, 19.132], [5.277, 0.531, 17.866], [5.366, 4.712, 21.756], [5.225, 1.279, 15.251], [3.601, 3.125, 19.194], [1.904, 4.487, 19.648], [5.327, 5.65, 17.759], [5.358, 0.902, 23.271], [9.012, 3.587, 16.423], [1.706, 7.333, 18.89], [7.111, 2.048, 22.855], [8.796, 9.691, 19.594], [8.862, 9.962, 21.746], [7.054, 1.607, 17.48], [8.87, 6.155, 23.277], [3.621, 3.298, 21.267], [1.868, 1.926, 19.577], [3.618, 5.824, 21.464], [1.929, 0.595, 18.129], [9.566, 1.196, 16.016], [5.307, 4.413, 19.588], [6.949, 4.323, 17.656], [8.854, 3.346, 23.231], [7.109, 3.295, 21.27], [1.865, 9.966, 21.74], [3.78, 7.091, 17.426], [0.113, 5.823, 21.463], [3.665, 8.331, 19.085], [7.136, 9.55, 17.564], [0.183, 3.384, 19.164], [8.818, 4.407, 19.567], [0.167, 9.967, 17.767], [7.628, 10.418, 15.014], [2.014, 5.849, 17.551], [5.41, 9.713, 19.505], [0.111, 8.548, 21.263], [7.119, 7.302, 22.855], [8.673, 5.466, 17.462], [7.12, 8.547, 21.265], [0.259, 3.091, 12.91], [0.013, 6.743, 14.379], [3.584, 1.769, 17.57], [6.995, 6.896, 17.457], [4.174, 7.154, 14.941], [3.466, 4.448, 17.656], [0.786, 2.36, 17.411], [3.481, 3.351, 15.153], [8.878, 2.22, 13.598], [3.548, 9.816, 17.736], [9.301, 10.426, 13.631], [6.232, 7.574, 14.299], [7.446, 2.034, 15.215], [9.085, 7.243, 18.75], [4.158, 2.566, 10.325], [7.692, 8.246, 15.618], [5.371, 1.89, 19.339], [4.034, 9.355, 14.975], [6.566, 7.604, 11.944]]}, "notes_on_the_results": {"known_limit": "Where our DFT code holds a lanthanide's 4f shell in the core, it uses pslibrary's PAW files with an added f projector. That projector was set by agreement with VASP, so a repeat in VASP isn't wholly independent. "}, "run_times": ["melt and quench of 2 cells with the learned potential PET-MAD, 64 runs (163 atoms): 2,041 to 4,757 s each on 4 vCPUs (AMD EPYC, Intel Xeon).", "r²SCAN relaxation in our DFT code, 128 runs (163 atoms): 119 to 1,450 s each on 16 vCPUs (AMD EPYC, Intel Xeon).", "HSE06 single point in our DFT code, 4 runs (163 atoms): 458 to 1,595 s each on 16 vCPUs (AMD EPYC, Intel Xeon)."]}